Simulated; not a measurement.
{"formula": "YCuGa2", "space_group": "Cmcm", "property": "relaxed structure and formation energy", "method": {"name": "r²SCAN", "program": "dft", "known_error": "On alloys and other crystals with few anions or none in our tests, it missed measured formation enthalpies by 0.05 eV per atom and volumes by 1.5% on average. Its competing phases and elements may have used any of our builds. Put on one zero, their energies agreed within 0.13 meV per atom in nine of ten, but about one magnetic run in fifty ended in another state."}, "notes": ["A learned potential took the relaxation's first steps, and DFT finished it. No distortion of lower symmetry was looked for, except any that an order of spins or orbitals brings, so the crystal may be unstable against one.", "The hull is built from a list of measured and predicted phases of these elements, in the same method. Most of those were relaxed by a learned potential and then loosely by DFT, which in a few left the potential's cell as it was.", "In our tests the cohesive energies of 22 transition metals missed by 0.4 eV per atom on average, and a compound carries its elements' errors in proportion.", "The states at the Fermi level are averaged over about 0.1 eV.", "The formation energy is relative to hcp Y (ferromagnetic in r²SCAN, unlike the real metal; the moments lower that metal by about 40 meV per Y atom), fcc Cu and α-Ga."], "structure": {"cell": {"a": 4.29, "b": 10.048, "c": 6.525}, "sites": [["Y", "4c", 0, 0.088, 0.25], ["Cu", "4c", 0, 0.7963, 0.25], ["Ga", "8f", 0, 0.3731, 0.0538]], "relaxed_in": "r²SCAN", "before_relaxation": {"source": "a calculated one from the Alexandria database", "space_group": "Cmcm", "cell": {"a": 4.336, "b": 10.129, "c": 6.573}, "sites": [["Y", "4c", 0, 0.0874, 0.25], ["Cu", "4c", 0, 0.7967, 0.25], ["Ga", "8f", 0, 0.3727, 0.0524]]}}, "values": {"formation_energy_eV_per_atom": -0.556, "energy_above_hull_meV_per_atom": 40, "cohesive_energy_eV_per_atom": 3.98, "band_gap_eV": 0.0, "states_at_fermi_level_per_eV_per_atom": 0.38, "unenhanced_sommerfeld_coefficient_mJ_per_K2_per_mol_of_atoms": 0.9, "density_g_per_cm3": 6.89, "volume_Å3_per_atom": 17.58, "magnetic_order": "none", "dimensions_of_bonding": 3, "is_polar": false, "nearest_neighbours_Å": {"Ga–Ga": 2.56, "Cu–Ga": 2.61, "Y–Cu": 2.93}, "neighbours": {"Y": "3 Cu (1 at 2.93 and 2 at 3.00 Å) and 10 Ga (4 at 2.95, 2 at 3.14 and 4 at 3.30 Å)", "Cu": "6 Ga at 2.61 Å and 3 Y (1 at 2.93 and 2 at 3.00 Å)", "Ga": "2 Ga at 2.56 and 2.65 Å, 3 Cu at 2.61 Å and 5 Y (2 at 2.95, 1 at 3.14 and 2 at 3.30 Å)"}, "shortest_distances_of_other_pairs_Å": {"Y–Y": 3.71}, "lowest_mixture_of_other_formulas": [{"formula": "YGa2", "space_group": "P6/mmm", "share_of_atoms": 0.5, "formation_energy_eV_per_atom": -0.773, "structure_is_from": "the Materials Project"}, {"formula": "YCu3Ga2", "space_group": "Cmmm", "share_of_atoms": 0.5, "formation_energy_eV_per_atom": -0.417, "structure_is_by_analogy": true}], "energy_above_that_mixture_meV_per_atom": 39}, "notes_on_the_results": {"notes": ["The crystal lies 40 meV per atom above another structure of this formula, one built by analogy with a form of CeCuGa₂, in space group Cmcm too but with its atoms arranged differently. That structure has a formation energy of −0.596 eV per atom and 18.3 Å³ per atom, and is listed with 8 atoms in its primitive cell. On its own mesh of k-points, that structure's gap is zero in r²SCAN.", "No lower state came from starting with parallel or opposed spins."]}, "run_times": {"relaxation_and_ground_state": ["The learned potential PET-MAD, first guess at the structure, which DFT may not use (8 atoms): 12 s on 4 vCPUs (AMD EPYC).", "r²SCAN single point, 8 runs (8 atoms): from 8 s (240 k-points, light settings) to 33 s (240 k-points, spin-polarised, light settings) on 4 vCPUs (Intel Xeon), summing to 2.5 min.", "r²SCAN single point, 4 runs (16 atoms, spin-polarised, light settings): from 9 s (120 k-points) to 53 s (160 k-points) on 16 vCPUs, summing to 1.9 min.", "r²SCAN relaxation, 2 runs (8 atoms): 12 s (600 k-points, 4 steps) and 13 s (300 k-points, 5 steps) on 16 vCPUs (Intel Xeon).", "r²SCAN single point with band energies (8 atoms, 288 k-points, bands at 262 k-points): 10 s on 16 vCPUs (Intel Xeon).", "Together these used 51 vCPU-minutes."]}}